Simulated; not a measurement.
{"formula": "K3Tl2AgCl6", "space_group": "C2/m", "property": "refractive index and optical absorption", "method": {"name": "r²SCAN+rVV10 by independent particles, moved to HSE06's gap, without excitons, local fields, phonons or spin–orbit coupling", "program": "dft", "known_error": "In our tests on 54 crystals with direct gaps over 1.2 eV, it missed the refractive index measured below the gap by 3% on average, while Abbe numbers were about a quarter too high, and absorption near the edge was often only half the measured."}, "notes": ["If p, d or f levels of Tl form a band edge, spin–orbit coupling mixes them, which can brighten a weak or forbidden transition, though not one that parity forbids, and can shrink the spread between polarisations.", "The onsets share the error of HSE06's gap. In our tests on ten halides of Tl or Pb, HSE06 without spin–orbit coupling missed the measured gap by 0.3 eV on average, either way.", "In our tests on five halides of Tl or Pb, HSE06's gap with the coupling was 0.4 to 1.0 eV narrower than the measured one.", "Coordinates of k are in the reciprocal axes of the conventional cell.", "The remaining notes are on the crystal's structure and ground state.", "r²SCAN+rVV10 puts Cu's and Ag's filled d levels too high, so such a compound's gap is typically 1 to 2 eV too narrow, and can close.", "With spin–orbit coupling a gap in r²SCAN+rVV10 is usually too narrow, so it needn't be nearer the real one than the gap without."], "caution": "Some of these results are doubtful; see the notes after them.", "structure": {"cell": {"a": 7.623, "b": 13.185, "c": 7.4, "beta": 110.04}, "sites": [["K", "2a", 0, 0, 0], ["K", "4g", 0, 0.3276, 0], ["Tl", "4h", 0, 0.1652, 0.5], ["Ag", "2d", 0, 0.5, 0.5], ["Cl", "4i", 0.282, 0, 0.7383], ["Cl", "8j", 0.2641, 0.1544, 0.255]], "relaxed_in": "r²SCAN+rVV10", "starting_structure": "a calculated one from the Alexandria database"}, "values": {"refractive_index_at_long_wavelengths": 1.8, "electronic_permittivity": 3.23, "refractive_index_at_589_nm": 1.84, "refractive_index_at_589_nm_by_polarisation": {"nearly perpendicular to the ab plane": 1.82, "along b": 1.84, "at 3° from a": 1.84}, "birefringence_at_long_wavelengths": 0.018, "birefringence_at_589_nm": 0.02, "abbe_number": 29, "onset_of_direct_absorption_at_1_per_μm_eV": 4.8, "onset_above_band_gap_eV": 0.13, "onset_of_direct_absorption_at_10_per_μm_eV": 5.28, "direct_absorption_at_589_nm_per_μm": 0, "efficiency_of_an_ideal_solar_cell_0.5_μm_thick_by_direct_absorption_percent": 0.0}, "ground_state": {"method": "r²SCAN+rVV10", "program": "dft", "energy_above_hull_meV_per_atom": 47, "magnetic_order": "none"}, "notes_on_the_results": {"notes": ["Every transition is moved up by 0.79 eV, which makes the least direct gap 4.69 eV, as in HSE06. The band gap in HSE06 is 4.67 eV, and without phonons nothing is absorbed between the two.", "The transition across r²SCAN+rVV10's least direct gap, at the zone-boundary point k = (0, 0, 0.5), is weak: its Kane energy 2|p|²/m is 0.48 eV, as a mean over polarisations. The first transition at that point whose mean Kane energy is 1 eV or more lies 1.43 eV higher.", "Some polarisation reaches 1 per μm at 4.72 eV, and at 4.90 eV all of them do, a spread of 0.18 eV. The first polarisation lies at 10° from a and the last along b, 90° apart.", "Up to 12 eV, the mean ε₂, smoothed by 0.1 eV, has peaks of 4.7 at 7.1 eV and 3.5 at 9.5 eV.", "Spin–orbit coupling, which is left out, narrows the least direct gap by 0.18 eV, and may move the onsets by as much."]}, "run_times": {"this_property": ["HSE06 single point with band energies (12 atoms, 20 k-points, bands at 5 k-points): 26 s on 16 vCPUs (Intel Xeon).", "r²SCAN+rVV10 single point with independent-particle optics (12 atoms, 60 k-points, 119 bands, k·p interpolation between the k-points): 67 s on 4 vCPUs (Intel Xeon).", "r²SCAN+rVV10 single point with independent-particle optics (12 atoms, 60 k-points, 1 k-point for the optics, 31 empty bands): 36 s on 4 vCPUs (Intel Xeon).", "Together these used 14 vCPU-minutes."]}}